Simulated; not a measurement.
{"formula": "MgGa12", "space_group": "Im-3", "property": "Bader charges", "method": {"name": "r²SCAN, with Bader's analysis of the density", "program": "our DFT code", "known_error": "In our tests on over 100 crystals, our DFT code's and VASP's mean charges of an element differed by 0.01 e in the median, and by about 0.3 e at most, in perchlorates, where our DFT code's match a calculation with all the electrons."}, "notes": ["A Bader charge is not an oxidation state: in a salt it's usually smaller, and in an alloy it also counts how the atoms share the space.", "Our own script averages the atoms' charges, and gives any maximum of the density on a bond between two like atoms of a non-metal or metalloid to those atoms.", "Electrons between the atoms, as in an electride, count as an atom's unless the density has a maximum there."], "values": {"mean_charges_e": {"Mg": 1.58, "Ga": -0.13}, "mean_basin_volumes_Å3": {"Mg": 5.8, "Ga": 19.2}}, "structure": {"cell": {"a": 7.781}, "sites": [["Mg", "2a", 0, 0, 0], ["Ga", "24g", 0, 0.2014, 0.3091]], "relaxed_in": "r²SCAN", "starting_structure": "a calculated one, made by putting other elements into a structure from the Materials Project or the Crystallography Open Database and relaxing it with the learned potential PET-OMat"}, "ground_state": {"method": "r²SCAN", "program": "our DFT code", "energy_above_hull_meV_per_atom": 107, "magnetic_order": "none"}, "run_times": {"this_property": ["Our DFT code, r²SCAN single point with Bader charges (13 atoms, 8×8×8 k-mesh): 32 s on 4 vCPUs (Intel Xeon)."]}}